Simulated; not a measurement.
{"formula": "Rh2S3", "space_group": "Pbcn", "property": "core-level shift in X-ray photoemission", "of": {"line": "Rh 3d", "reference": "rhodium, in space group 225"}, "method": {"name": "r²SCAN without spin–orbit coupling, with a core electron taken out of one atom in a supercell of 40 atoms, and the valence electrons relaxed (ΔSCF). Our own script subtracts the reference crystal's result", "program": "VASP 6.6.1, with our DFT code and pydefect 0.10.1 for a charged supercell's images", "known_error": "In our tests on 31 lines of mostly covalent crystals with a gap and no oxygen or halogen, it missed the measured shifts by 0.3 eV on average, usually too high, and by about 0.9 in diamond, AlN and ZnS, while in ionic oxides most shifts were about 1 eV too high."}, "notes": ["The hole leaves the supercell charged. The screening part includes a correction of +0.12 eV for its periodic images, with the electrons' permittivity of 19.5 to 21.5 that our DFT code gives in r²SCAN.", "Counted from the valence band's top, as the known error's measurements of such crystals are too, a shift tells as much of that top as of the atom's charge. Counted from the Fermi level, as most spectra are, the line would lie higher by up to that top's real distance from the conduction band. The top is r²SCAN's, whose error differs between kinds of state, so a small shift between two crystals with unlike tops may be the functional's.", "A positive shift is a higher binding energy than the reference's. The initial-state part is from the level's depth in the ground state, and the screening part is positive where the hole is screened less well than in the reference. Satellites, vibrations and surfaces are left out.", "The level's depth is from the crystal's own cell, and the screening part from two runs of the supercell with the same settings, with the hole and without. There the hole's atom is a species of its own, and the others may have softer PAW files.", "The reference was calculated at its measured structure."], "caution": "The crystal's structure or ground state is in some doubt; see the notes after the results.", "structure": {"cell": {"a": 8.514, "b": 6.005, "c": 6.163}, "sites": [["Rh", "8d", 0.1064, 0.2487, 0.0327], ["S", "4c", 0, 0.548, 0.25], ["S", "8d", 0.1515, 0.1092, 0.3935]], "relaxed_in": "r²SCAN", "starting_structure": "a measured one from the Crystallography Open Database"}, "values": {"binding_energy_from_the_valence_band_top_eV": 307.98, "binding_energy_shift_eV": 0.78, "initial_state_part_eV": 0.08, "screening_part_eV": 0.69, "counted_from": "the valence band's top", "reference_counted_from": "the Fermi level"}, "ground_state": {"method": "r²SCAN", "program": "our DFT code", "energy_above_hull_meV_per_atom": 0, "magnetic_order": "none"}, "notes_on_the_results": {"notes": ["The remaining notes are on the crystal's structure and ground state.", "In r²SCAN, a gap as narrow as this crystal's is often half the real one, or less."]}, "run_times": {"this_property": ["Our DFT code, r²SCAN DFPT permittivity and Born charges with their ground state (20 atoms, 96 k-points, 336-point k-mesh for the density and further k-points of its own for the field's response): 3.3 min on 16 vCPUs (AMD EPYC).", "pydefect, image-charge correction: 1 s on 4 vCPUs (Intel Xeon).", "Its runs, timed or not, include those on its reference."]}}